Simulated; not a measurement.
{"formula": "DyI2Cl", "space_group": "C2/m", "property": "band gap", "method": {"name": "HSE06, without phonons or spin–orbit coupling, but for the values that name the coupling", "program": "our DFT code", "known_error": "In our tests on six semiconductors with 4f electrons in the core, HSE06's gap was narrower than the measured one, mostly an edge of absorption, by 0.35 eV on average and by up to 0.6."}, "notes": ["Real 4f levels can lie within the gap, and absorb light below it.", "Coordinates of k are in the reciprocal axes of the conventional cell.", "The remaining notes are on the crystal's structure and ground state.", "Dy is calculated as trivalent, with its 4f electrons held in the core, so their moment and levels are left out. Its PAW file is pslibrary's, regenerated with an added f projector that was set by agreement with VASP.", "The ground state's values with spin–orbit coupling are our DFT code's without it, plus the changes that VASP finds in r²SCAN, since our DFT code can't add it with our PAW files that hold 4f electrons in the core."], "caution": "The crystal's structure or ground state is in some doubt; see the notes after the results.", "values": {"band_gap_eV": 3.79, "gap_type": "indirect", "valence_top_at": "zone-boundary point k = (0, 1, 0)", "conduction_bottom_at": "zone-boundary point k = (0.5, 0.5, −0.5)", "least_direct_gap_eV": 3.92, "least_direct_gap_at": "zone-boundary point k = (0, 1, 0)", "band_gap_with_spin_orbit_eV": 3.64, "least_direct_gap_with_spin_orbit_eV": 3.77}, "structure": {"cell": {"a": 7.473, "b": 12.309, "c": 7.284, "beta": 108.61}, "sites": [["Dy", "4g", 0, 0.1609, 0], ["I", "8j", 0.249, 0.1688, 0.7462], ["Cl", "4i", 0.1931, 0, 0.2127]], "relaxed_in": "r²SCAN+rVV10", "starting_structure": "a calculated one, made by putting other elements into a structure from the Materials Project or the Crystallography Open Database and relaxing it with the learned potential PET-OMat"}, "ground_state": {"method": "r²SCAN+rVV10", "program": "our DFT code", "energy_above_hull_meV_per_atom": 29, "band_gap_eV": 3.2, "band_gap_with_spin_orbit_eV": 3.05, "magnetic_order_without_4f_moments": "none"}, "notes_on_the_results": {"notes": ["The gap with spin–orbit coupling is HSE06's, less the 0.15 eV that the coupling takes from the gap in VASP's r²SCAN on this structure. That is only an estimate, and may be too wide, since VASP's band edges weren't searched for. The least direct gap with it is estimated in the same way. The coupling can't be added in our DFT code, since our PAW files with 4f electrons in the core are only scalar-relativistic.", "The remaining notes are on the crystal's structure and ground state.", "The ground state's band edges weren't searched for again with spin–orbit coupling, so its gap with that may be too wide."]}, "run_times": {"this_property": ["Our DFT code, HSE06 single point with band energies (8 atoms, 3×3×3 k-mesh, bands at 6 k-points): 1.7 min on 16 vCPUs (Intel Xeon)."]}}